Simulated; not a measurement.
{"formula": "Mg2Cd2Te3Se", "space_group": "C2", "property": "piezoelectric response", "method": {"name": "r²SCAN+rVV10, from the Berry phases and stresses of strained cells, the Born charges and the vibrations at Γ, at 0 K, with the response to a field in r²SCAN", "program": "dft", "known_error": "In our tests of r²SCAN on three crystals like wurtzite, d₃₃ was 2 to 20% from the measured one, and a soft crystal's coefficients, or those whose electrons' and atoms' parts largely cancel, can be much further off."}, "notes": ["The coefficients are the independent ones of one domain, in Voigt's notation, with x along a and y in the plane of a and b. e is for a held strain, and d for a free crystal.", "The values leave out spin–orbit coupling.", "The remaining notes are on the crystal's structure and ground state.", "The gap in r²SCAN+rVV10 is typically 20 to 30% too narrow, by our tests.", "With spin–orbit coupling a gap in r²SCAN+rVV10 is usually too narrow, so it needn't be nearer the real one than the gap without."], "caution": "Some of these results are doubtful; see the notes after them.", "values": {"largest_longitudinal_e_C_per_m2": 0.17, "largest_longitudinal_d_pC_per_N": 4.4, "largest_shear_d_pC_per_N": 7.9, "size_of_hydrostatic_d_pC_per_N": 0.4, "largest_longitudinal_g_mV_m_per_N": 57.0, "largest_thickness_coupling_k2_percent": 0.5, "largest_shear_thickness_coupling_k2_percent": 1.6, "largest_clamped_film_e31f_C_per_m2": 0.18, "largest_harvesting_figure_GPa": 0.4, "e_C_per_m2": {"e14": 0.07, "e16": -0.11, "e21": -0.14, "e22": -0.01, "e23": 0.09, "e25": 0.09, "e34": 0.13, "e36": 0.09}, "d_pC_per_N": {"d14": 3.6, "d16": -5.4, "d21": -3.5, "d22": 0.6, "d23": 2.5, "d25": 4.6, "d34": 6.7, "d36": 4.4}, "elastic_constants_GPa": {"C11": 62.2, "C12": 38.0, "C13": 30.2, "C22": 53.8, "C23": 37.5, "C33": 60.6, "C44": 19.7, "C55": 12.2, "C66": 19.9, "C15": -5.8, "C25": -0.1, "C35": 5.5, "C46": 0.0}}, "structure": {"cell": {"a": 14.217, "b": 6.359, "c": 6.354, "beta": 116.51}, "sites": [["Mg", "4c", 0.1182, 0, 0.3837], ["Cd", "4c", 0.1219, 0.5252, 0.8632], ["Te", "2a", 0, 0.2572, 0], ["Te", "4c", 0.2498, 0.2652, 0.7406], ["Se", "2b", 0, 0.77, 0.5]], "relaxed_in": "r²SCAN+rVV10", "starting_structure": "a calculated one from the Open Quantum Materials Database"}, "ground_state": {"method": "r²SCAN+rVV10", "program": "dft", "energy_above_hull_meV_per_atom": 42, "magnetic_order": "none"}, "notes_on_the_results": {"notes": ["The longitudinal e is largest in size along (x, y, z) = (−0.78, 0.58, 0.24), at −0.17 C/m². Of that, +0.59 comes from the electrons with the atoms held, and −0.76 from the atoms' shifts.", "A plate's most nearly longitudinal thickness vibration has a coupling k² of up to 0.5%, with the plate's normal along (x, y, z) = (−0.77, 0.59, 0.24). Along it, the static permittivity with the cell held is 8.6, and the stiffness against stretching is 70 GPa. A shear thickness vibration's k² is up to 1.6%, with the normal along (x, y, z) = (0.29, 0.00, 0.96). Its motion is along (x, y, z) = (0.00, 1.00, 0.00), with an e of 0.15 C/m² in size and a stiffness at zero field of 19.7 GPa. The static permittivity along that normal is 8.6.", "In a film that its substrate holds in the plane, the transverse coefficient e₃₁,f, which is the charge on its faces for a stretch in the plane, is up to 0.18 C/m² in size, with the film's normal along (x, y, z) = (0.25, 0.60, 0.76). With that normal, e₃₁,f is −0.18 C/m² for a stretch along (x, y, z) = (0.94, 0.06, −0.35), against −0.17 for one across that. Of the −0.18, +0.54 comes from the electrons with the atoms held, and −0.72 from the atoms' shifts. The harvesting figure e₃₁,f²/ε is up to 0.4 GPa, with the normal along (x, y, z) = (0.25, 0.60, 0.76), where the film's relative permittivity is 8.6.", "In size, the largest longitudinal d is 4.4 pC/N, along (x, y, z) = (0.24, 0.59, 0.77). The largest voltage coefficient g of a plate with electrodes on its faces, which is d over the free crystal's permittivity, both along its normal, is 57.0 mV m/N, along (x, y, z) = (0.24, 0.59, 0.77). The largest shear coefficient of any cut is 7.9 pC/N in size, with the field along (x, y, z) = (0.29, 0.00, 0.96), and the shear in a plane that contains the field. The hydrostatic coefficient, which is the polarisation that an equal pressure on all sides gives, is 0.4 pC/N in size. For a field along the polar axis, in whichever sense gives the larger result, the least of the three principal strain coefficients is −3.3 pC/N.", "The electrons' and the atoms' parts largely cancel, so e and the figures that follow from it are rough."]}, "run_times": {"this_property": ["r²SCAN+rVV10 finite-difference Γ-point phonons with their ground state (8 atoms, 60 k-points): 1.8 min on 16 vCPUs (AMD EPYC).", "r²SCAN DFPT permittivity and Born charges with their ground state (8 atoms, 60 k-points, 7×7×7 k-mesh for the density and further k-points of its own for the field's response): 2.3 min on 16 vCPUs (AMD EPYC).", "r²SCAN+rVV10 single point with Berry-phase polarisation, 9 runs (8 atoms, 6×6×6 k-mesh): 95 s to 4.3 min each on 4 vCPUs, summing to 27 min.", "Together these used 2.9 vCPU-hours."]}}